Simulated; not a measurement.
{"formula": "LiInWF6", "space_group": "C2/c", "property": "relaxed structure and formation energy", "method": {"name": "r²SCAN+U (U = 3 eV on W)", "program": "dft", "known_error": "On oxides and halides with a U in our tests, it missed measured formation enthalpies by 0.03 eV per atom and volumes by 1% on average. Its competing phases and elements may have used any of our builds. Put on one zero, their energies agreed within 0.13 meV per atom in nine of ten, but about one magnetic run in fifty ended in another state."}, "notes": ["A learned potential took the relaxation's first steps, and DFT finished it. No distortion of lower symmetry was looked for, except any that an order of spins or orbitals brings, so the crystal may be unstable against one.", "The values with spin–orbit coupling rest on a further run, with no atom moved and the spins started along c. All the others leave it out.", "The hull is built from a list of measured and predicted phases of these elements, in the same method. Most of those were relaxed by a learned potential and then loosely by DFT, which in a few left the potential's cell as it was.", "The energies of the metals with a U, and of O₂, F₂ and Cl₂, each have a shift that is fitted to measured formation enthalpies.", "In our tests on fluorides of Cr and Co, the method favoured the metal's higher valence by about 0.2 eV per metal atom, which bears on the energy above the hull.", "A label such as F1 counts that element's sites, in the structure's order.", "The formation energy is relative to bcc Li, tetragonal In, W's fitted energy and F₂'s fitted energy.", "Our list of phases has no other structure of this formula, so none was compared.", "The formation energy isn't corrected for spin–orbit coupling.", "The gap in r²SCAN+U may be too narrow, but a U on Mo or W can also open a gap in a crystal that is really a metal.", "The magnetic orders were compared without spin–orbit coupling, which is strong on W, and can change which is lowest.", "r²SCAN+U can choose the wrong magnetic order, or give one to a crystal that really has none.", "With a U, an order of the d orbitals can distort a crystal far more than it really does."], "caution": "Some of these results are doubtful; see the notes after them.", "values": {"formation_energy_eV_per_atom": -2.612, "energy_above_hull_meV_per_atom": 121, "band_gap_eV": 2.26, "gap_is_direct": true, "least_direct_gap_eV": 2.26, "density_g_per_cm3": 4.71, "volume_Å3_per_atom": 16.45, "magnetic_order": "ferromagnetic", "kind_of_order_is_decided_in_this_method": false, "net_moment_μB_per_formula_unit": 2.0, "band_gap_with_spin_orbit_eV": 2.27, "dimensions_of_bonding": 3, "is_polar": false, "nearest_neighbours_Å": {"W–F": 1.95, "Li–F": 1.97, "In–F": 2.67}, "neighbours": {"Li": "6 F (2 at 1.97, 2 at 2.04 and 2 at 2.07 Å) [LiF₆ octahedron, angles 77 to 96°]", "In": "6 F (2 at 2.67, 2 at 2.77 and 2 at 2.83 Å) [InF₆ octahedron, angles 76 to 104°]", "W": "6 F (2 at 1.95, 2 at 1.98 and 2 at 2.02 Å) [WF₆ octahedron, angles 80 to 99°]", "F1": "1 W at 1.98 Å, 1 Li at 2.04 Å and 1 In at 2.77 Å", "F2": "1 W at 1.95 Å, 1 Li at 2.07 Å and 1 In at 2.83 Å", "F3": "1 Li at 1.97 Å, 1 W at 2.02 Å and 1 In at 2.67 Å"}, "shortest_distances_of_other_pairs_Å": {"Li–W": 3.09}, "lowest_mixture_of_other_formulas": [{"formula": "Li2WF6", "space_group": "P4_2/mnm", "share_of_atoms": 0.5, "formation_energy_eV_per_atom": -2.96, "structure_is_by_analogy": true}, {"formula": "InF3", "space_group": "R-3c", "share_of_atoms": 0.444, "formation_energy_eV_per_atom": -2.82, "structure_is_from": "the Materials Project"}, {"formula": "W", "share_of_atoms": 0.056}], "energy_above_that_mixture_meV_per_atom": 121}, "structure": {"cell": {"a": 5.473, "b": 9.058, "c": 11.945, "beta": 90.77}, "sites": [["Li", "4e", 0, 0.3139, 0.25], ["In", "4a", 0, 0, 0], ["W", "4e", 0, 0.6567, 0.25], ["F", "8f", 0.1359, 0.49, 0.3374], ["F", "8f", 0.184, 0.204, 0.843], ["F", "8f", 0.1883, 0.1681, 0.3387]], "relaxed_in": "r²SCAN+U (U = 3 eV on W)", "before_relaxation": {"source": "a calculated one from the Alexandria database", "space_group": "P-31c", "cell": {"a": 5.457, "c": 12.203}, "sites": [["Li", "2c", "1/3", "2/3", 0.25], ["In", "2b", 0, 0, 0], ["W", "2d", "2/3", "1/3", 0.25], ["F", "12i", 0.0137, 0.3748, 0.6568]]}}, "notes_on_the_results": {"notes": ["The lowest orders that were compared lie within 1 meV per magnetic atom of each other, so in this method the crystal would order only below about 10 K, if at all, unless other pairs of spins couple more strongly.", "The crystal's relaxation began in space group P-31c with 18 atoms in the primitive cell, and didn't keep that symmetry.", "Through its 6 F, Li shares edges with 3 W, and corners with 6 In. Through its 6 F, In shares corners with 6 Li and 6 W. Through its 6 F, W shares edges with 3 Li, and corners with 6 In.", "The lowest calculated mixture of competing phases rests on the fitted energy of W, with which that metal's compounds are usually off by 0.1 eV for each of its atoms, and seldom by over 0.3. Alloys and other metal-rich compounds of W are left out in r²SCAN+U, and one of them might lower the mixture.", "The magnetic order is undecided, since the lowest states are too close to rank with confidence.", "The gap depends on the order: in r²SCAN+U and on the same k-points, another state, with opposed spins and no net moment, has a gap that is 0.16 eV wider.", "Occupations of the d shells' natural orbitals, out of 1 for each spin, with U = 3 eV on W: W, majority 0.99, 0.98, 0.28, 0.26, 0.20 and minority 0.26, 0.25, 0.17, 0.13 × 2.", "The electrons with a U may settle in several states, and this is the lowest that a search found in this cell. The orbitals with a U have less symmetry than the starting structure, and the atoms were free to follow.", "The band gap is direct, at the zone-boundary point k = (0, 1, 0). Both edges of the gap belong to the majority spin. The valence bands are as high at the zone-boundary point k = (0.5, 0.5, 0), to within 0.01 eV. Here k is in the reciprocal axes of the conventional cell."]}, "run_times": {"relaxation_and_ground_state": ["The learned potential PET-MAD, first guess at the structure, which DFT may not use (18 atoms): 15 s on 4 vCPUs (AMD EPYC).", "r²SCAN+U single point, 13 runs (18 atoms): from 11 s (30 k-points, light settings) to 36 s (30 k-points, spin-polarised, light settings) on 4 vCPUs (Intel Xeon), summing to 5.4 min.", "r²SCAN+U single point, 8 runs (36 atoms, spin-polarised, light settings): from 6 s to 24 s (both of those: 24 k-points) on 16 vCPUs, summing to 89 s.", "r²SCAN+U search for the lowest filling of the orbitals, 3 runs (18 atoms, 12 k-points, spin-polarised, light settings): 27 s to 4.5 min each on 4 vCPUs (Intel Xeon), summing to 8.0 min.", "r²SCAN+U relaxation, 4 runs (18 atoms, spin-polarised): from 11 s (30 k-points, 9 steps) to 35 s (120 k-points, 2 steps) on 16 vCPUs, summing to 78 s.", "r²SCAN+U single point with band energies, 3 runs (18 atoms, spin-polarised): from 10 s (24 k-points, bands at 15 k-points) to 32 s (120 k-points, bands at 13 k-points) on 16 vCPUs, summing to 54 s.", "r²SCAN+U+SOC single point with band energies (18 atoms, 24 k-points, bands at 15 k-points): 20 s on 16 vCPUs (Intel Xeon).", "Together these used 2.0 vCPU-hours."]}}